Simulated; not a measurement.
{"property": "how strain changes a hop's barrier", "host": "zinc-blende AlAs", "formula": "AlAs", "defect": "an interstitial P", "symbol": "P_i", "method": "Plane-wave PAW DFT, in a supercell of 256 sites with one k-point away from Γ, Gaussian smearing of 0.01 eV and no symmetry, at 0 K and without vibrations, dispersion or spin–orbit coupling. The starts are the lowest form and the highest saddle of the lowest path for long-range travel that a search with elastic bands had found in r²SCAN, without strain and with an older build. r²SCAN relaxed the atoms to 0.005 eV/Å without strain, and to 0.01 at each strain of the series. The saddle, to twice those forces, came from a minimum-mode search that tested its curvature and order once but not its ends, and was mostly followed by relaxations across that mode and our own Newton steps along it. HSE06 and PBEsol each moved the atoms again, without strain. Each method has its own lattice and elastic constants, and its cutoff's middle is 450 eV in r²SCAN, 390 eV in HSE06 and 390 eV in PBEsol. Each relaxed cell was searched for lower electronic states. A strained one starts from the unstrained structure and magnetic order, so another form may come lower under strain. Dipoles come from the stress less the perfect supercell's, averaged over the defect's own symmetry. Charged formation energies have Kumagai and Oba's correction, with r²SCAN's static permittivity and its slope in the strain. Their dipoles take the band edge's own slope, in place of the program's estimated offset. A barrier is a plain difference of energies.", "known_error": "This kind missed its check against measurements. The main methods missed five measured migration volumes, all small, by 93% of their mean size on average. Only one was in a host with a gap, germanium, where r²SCAN has the right sign but over twice the size. No saddle's anisotropy was checked. A migration volume can depend on the supercell's size, mostly in oxides and Ge. In r²SCAN a larger supercell changed 13 of 77 migration volumes by over 10% and 0.5 Å³, with a median of 19% among those. Ten of them were among the 32 in oxides, and two among the five in Ge.", "definitions": "Strain and stress are positive in tension. The conventional cell's a lies along x and its b in the plane of x and y, and tensors are listed as xx, yy, zz, yz, xz and xy. The elastic dipole is minus the formation energy's slope in the strain, with the atoms' chemical potentials fixed. The relaxation volume is that energy's slope in the pressure, where 1 Å³ is 6.24 meV/GPa. It's the crystal's change of volume at a fixed number of sites. An atom's listed neighbours are only its nearest, and may leave out bonds that are over about a tenth longer. A charged defect's values depend on where its electrons go, and have the Fermi level tied to the valence band's top unless they name the conduction band. Where a strain splits either edge, dipoles and slopes take its mean. The barrier is the saddle's energy over the lowest form's, which needn't lie beside it, and leaves out the defect's formation. The migration dipole is the saddle's less the mean over the lowest form's orientations, and a positive migration volume means that pressure raises the barrier. Under biaxial strain the crystal is a film on the named plane with a free face, and under uniaxial stress a bar along the named direction with free sides, both by linear elasticity. Slopes are for the printed orientation under each equivalent plane or direction. The series takes at each sign the one that lowers the energy most, as if the defect could turn, and does so for the form and the saddle separately, so it gives the easiest copy of this hop, which needn't be enough for long-range travel. The barrier's slopes hold only while a strain splits the lowest form's orientations by less than kT.", "notes": ["This charge needn't be the stable one at a given Fermi level."], "host_crystal": {"space_group": "F-43m", "a_b_c_Å": {"r²SCAN": [5.679, 5.679, 5.679], "HSE06": [5.683, 5.683, 5.683], "PBEsol": [5.674, 5.674, 5.674]}, "volume_per_atom_Å3": {"r²SCAN": 22.89, "HSE06": 22.94, "PBEsol": 22.84}, "bulk_modulus_GPa": {"r²SCAN": 76, "HSE06": 76, "PBEsol": 72}, "elastic_constants_in_r²SCAN_GPa": {"C11": 116, "C12": 55, "C44": 58}, "band_gap_eV": {"r²SCAN": 1.81, "HSE06": 2.09, "PBEsol": 1.34}, "gap_under_pressure_meV_per_GPa": {"r²SCAN": -19.6, "HSE06": -21.4, "PBEsol": -23.3}}, "lowest_form": {"charge": -1, "net_spin_μB": 0, "structure_in_r²SCAN": {"point_group_within_0.04_Å": "m", "in_words": "One P lies between the sites, with 1 Al at 2.26 Å, 1 As at 2.31 Å and 2 Al at 2.42 Å. One As lies between the sites, with 1 P at 2.31 Å, 1 Al at 2.32 Å and 2 Al at 2.52 Å. A site of As, which in the perfect crystal has 4 neighbours at a mean 2.46 Å, is empty, with 2 Al at 2.37 Å and 2 Al at 2.77 to 2.91 Å from its middle. The host's other largest moves are Al by 0.45 Å and Al by 0.31 Å.", "nearest_atoms_Å": ["As 0.83 -0.83 0.09", "P -0.81 0.81 0.13", "Al -1.64 1.64 -1.79", "Al 1.65 -1.65 -1.92", "Al 1.30 1.39 1.18", "Al -1.39 -1.30 1.18"]}, "Bader_charges_and_volumes_in_r²SCAN": "P -1.60 e and 29.0 Å³; As -1.31 e and 29.7 Å³; the perfect host's Al +2.11 e and 7.2 Å³; the perfect host's As -2.11 e and 38.6 Å³", "elastic_dipole_eV": {"r²SCAN": [7.7, 7.7, 12.8, 1.1, -1.1, -6.0], "HSE06": [7.2, 7.2, 12.3, 1.2, -1.2, -5.6], "PBEsol": [6.1, 6.1, 11.2, 1.1, -1.1, -4.7]}, "relaxation_volume_Å3": {"r²SCAN": 19.8, "HSE06": 18.9, "PBEsol": 17.3}, "relaxation_volume_with_the_Fermi_level_at_the_conduction_band_Å3": {"r²SCAN": 23.0, "HSE06": 22.3, "PBEsol": 21.0}}, "saddle": {"charge": -1, "net_spin_μB": 0, "structure_in_r²SCAN": {"point_group_within_0.04_Å": "m", "in_words": "One P lies between the sites, with 1 Al at 2.17 Å and 2 As at 2.55 Å. The host's other largest moves are As by 0.78 Å, Al by 0.52 Å, As by 0.35 Å and Al by 0.35 Å.", "nearest_atoms_Å": ["P 0.00 0.00 0.00", "Al 0.07 2.17 0.07", "As 1.80 0.21 1.80", "As -1.80 0.17 -1.80", "Al 2.87 1.99 2.87"]}, "Bader_charges_and_volumes_in_r²SCAN": "P -1.33 e and 26.6 Å³", "elastic_dipole_eV": {"r²SCAN": [7.3, 14.0, 7.3, 4.3, 5.1, 4.3], "HSE06": [7.1, 13.5, 7.1, 3.6, 4.8, 3.6], "PBEsol": [5.2, 11.6, 5.2, 4.7, 3.9, 4.7]}, "relaxation_volume_Å3": {"r²SCAN": 20.2, "HSE06": 19.7, "PBEsol": 16.3}, "relaxation_volume_with_the_Fermi_level_at_the_conduction_band_Å3": {"r²SCAN": 23.3, "HSE06": 23.1, "PBEsol": 20.1}}, "hop": {"largest_moves_between_its_ends": "P by (1.3, 0.0, 1.3) Å, As by (0.7, 0.3, 0.7) Å and As by (0.7, -0.3, 0.7) Å", "barrier_eV": {"r²SCAN": 1.02, "HSE06": 1.04, "PBEsol": 0.88}, "migration_dipole_eV": {"r²SCAN": [-2.1, 4.6, -2.1, 4.3, 5.1, 4.3], "HSE06": [-1.8, 4.7, -1.8, 3.6, 4.8, 3.6], "PBEsol": [-2.6, 3.9, -2.6, 4.7, 3.9, 4.7]}, "migration_volume_Å3": {"r²SCAN": 0.3, "HSE06": 0.8, "PBEsol": -0.9}, "slopes_of_the_barrier": {"meV_per_%_of_biaxial_strain": {"(0 0 1), (1 0 0)": {"r²SCAN": -45, "HSE06": -46, "PBEsol": -39}, "(0 1 0)": {"r²SCAN": 85, "HSE06": 79, "PBEsol": 90}}, "meV_per_%_of_strain_under_uniaxial_stress": {"[1 1 0], [0 1 1]": {"r²SCAN": -66, "HSE06": -59, "PBEsol": -67}, "[1 -1 0], [0 1 -1]": {"r²SCAN": 22, "HSE06": 14, "PBEsol": 29}, "[1 0 -1]": {"r²SCAN": 93, "HSE06": 88, "PBEsol": 84}, "[1 0 1]": {"r²SCAN": -10, "HSE06": -10, "PBEsol": 4}}}, "classical_rates_with_an_assumed_prefactor_of_1e13_per_s": {"at_400_°C": {"log10_of_hops_per_s": {"r²SCAN": 5.4, "HSE06": 5.2, "PBEsol": 6.4}, "factor_at_1_GPa_of_pressure": {"r²SCAN": 0.96, "HSE06": 0.92, "PBEsol": 1.1}, "range_of_the_methods_in_decades": 1.2}}}, "agreement_of_the_methods": "Each of the defect's volumes and slopes has 3 methods. Of the 11 that aren't close to zero, they differ on the sign of 2 (the migration volume and the uniaxial slope for the barrier on [1 0 1]), and their range is a median 14% of the largest size.", "series_in_r²SCAN": {"hydrostatic_pressure": {"volume_change_%": [-1.5, 0.0, 1.5], "pressure_GPa": [1.17, 0.0, -1.1], "lowest_form": {"mean_distance_from_P_to_its_3_nearest_Al_Å": [2.358, 2.366, 2.374]}, "saddle": {"mean_distance_from_P_to_its_1_nearest_Al_Å": [2.169, 2.172, 2.175]}, "barrier_eV": [1.023, 1.022, 1.018]}, "biaxial_strain_on_(0 0 1)_unless_another_is_named": {"strain_%": [-2.0, -1.0, 0.0, 1.0, 2.0], "stress_GPa": [-2.55, -1.23, 0.0, 1.15, 2.24], "volume_change_per_unit_strain": 1.05, "lowest_form": {"plane": ["(0 0 1)", "(0 0 1)", null, "(0 1 0)", "(0 1 0)"], "mean_distance_from_P_to_its_3_nearest_Al_Å": [2.357, 2.362, 2.366, 2.373, 2.381]}, "saddle": {"plane": ["(0 1 0)", "(0 1 0)", null, "(0 0 1)", "(0 0 1)"], "mean_distance_from_P_to_its_1_nearest_Al_Å": [2.18, 2.176, 2.172, 2.172, 2.178]}, "barrier_eV": [0.976, 1.001, 1.022, 0.994, 0.948]}, "uniaxial_stress_along_[1 1 0]_unless_another_is_named": {"strain_%": [-1.0, 0.0, 1.0], "stress_GPa": [-1.2, 0.0, 1.15], "volume_change_per_unit_strain": 0.52, "lowest_form": {"direction": ["[1 1 0]", null, "[1 -1 0]"], "mean_distance_from_P_to_its_3_nearest_Al_Å": [2.362, 2.366, 2.367]}, "saddle": {"direction": ["[1 0 -1]", null, "[1 1 0]"], "mean_distance_from_P_to_its_1_nearest_Al_Å": [2.173, 2.172, 2.178]}, "barrier_eV": [1.022, 1.022, 0.978]}}, "run_times": ["r²SCAN relaxation and search for lower states of the perfect supercell, in the DFT code (256 atoms): 180 s on 32 vCPUs (AMD EPYC).", "r²SCAN relaxation and search for lower states, in the DFT code (257 atoms): 234 s on 32 vCPUs (AMD EPYC).", "r²SCAN relaxations and searches for lower states under strain of the perfect supercell, in the DFT code, 6 runs (256 atoms): 357 to 1,077 s each on 32 vCPUs (AMD EPYC).", "r²SCAN relaxations and searches for lower states under strain, in the DFT code (257 atoms): 1,552 s on 32 vCPUs (AMD EPYC).", "r²SCAN saddle search and search for lower states, in the DFT code (257 atoms): 1,959 s on 32 vCPUs (AMD EPYC).", "r²SCAN saddle searches and searches for lower states under strain, in the DFT code (257 atoms): 1,734 s on 32 vCPUs (AMD EPYC).", "HSE06 relaxation and search for lower states of the perfect supercell, in the DFT code (256 atoms): 62 s on one H200.", "HSE06 relaxation and search for lower states, in the DFT code (257 atoms): 67 s on one H200.", "HSE06 saddle search and search for lower states, in the DFT code (257 atoms): 94 s on one H200.", "PBEsol relaxation and search for lower states of the perfect supercell, in the DFT code (256 atoms): 256 s on 16 vCPUs (AMD EPYC).", "PBEsol relaxation and search for lower states, in the DFT code (257 atoms): 261 s on 16 vCPUs (AMD EPYC).", "PBEsol saddle search and search for lower states, in the DFT code (257 atoms): 292 s on 16 vCPUs (AMD EPYC)."]}